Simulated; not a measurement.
{"material": "amorphous SiO₂/largely crystalline HfO₂ with an oxide layer of 75% Lu and 25% Sc", "family": "dipole layers between amorphous silica and largely crystalline hafnia", "design": {"dopant": "Sc", "codopant": "Lu", "share": 75}, "added_cations_1e14_per_cm2": {"Lu": 5.44, "Sc": 1.81}, "method": "Learned potentials made this structure. NEP89 quenched the two films, and PET-MAD relaxed them, and then, with every mass set to 25 u, melted the middle of the stack at 5000 K, held it at 3200 K for 4.5 ps, cooled it to 1400 K in 9 ps and then to 100 K, and relaxed it. r²SCAN at 500 eV (PAW, Γ point, dipole correction) then relaxed it for up to 12 steps, towards 0.12 eV/Å. Atoms tagged 0 stayed where the potentials put them, and those tagged 2 moved as one body. The undoped stacks' and crystalline oxides' values were calculated beforehand in the DFT code, with the same PAW files. A threshold shift is the vacuum step of a blank, which is the same stack with a layer of HfO₂, less this stack's.", "check_against_measurements": "This method missed its check: for six elements, differences between mean shifts were 0.32 V off, where 0.25 was allowed and predicting no change gives 0.44. That supports a large change's direction, and not its size. The other quantities are unchecked. No measured shift was compared for Lu. Measured with Sc alone, in other stacks: −0.05 V for a whole film of its oxide, with fixed charge taken out (Adachi et al., ECS Transactions 11(4), 157, 2007).", "limits": "There is no silicon channel, gate metal or fixed charge, and the layer was put at the interface by hand. The potentials have no explicit long-range electrostatics. PET-MAD's energies favour large dipoles more than r²SCAN's do, so it probably exaggerates differences between layers. The slab's free faces can set its gap. The melt's height is fixed by an assumed volume for each oxide, which the added thickness mostly repeats.", "note": "This is one small glass. Its step scatters from glass to glass by 0.6 to 1.2 V, depending on the layer, so only the mean of many is a prediction. A state's shares are as the DFT code divides it among the atoms, and another division would give other shares.", "zero_of_the_shifts": "The blank only adds HfO₂ to HfO₂, which should shift nothing, yet its vacuum step lies 0.26 ± 0.05 V from that of the stack with no layer, for an unknown cause. So the zero of these shifts is unsure by about that much, and those from the blank were mostly more negative than the measured ones. This layer's mean shift is negative from the blank and positive from the stack with no layer, so the calculation doesn't show which way it moves a threshold.", "threshold_shift_of_all_cells_V": {"mean": -0.256, "standard_error": 0.078, "cells": 124, "mean_from_the_stack_with_no_layer": 0.012}, "r2SCAN": {"vacuum_step_hafnia_less_silica_eV": -1.145, "slab_gap_eV": 3.737, "highest_filled_state_shares": {"O": 0.94, "Si": 0.0, "Hf": 0.03, "Lu": 0.03, "Sc": 0.01}, "lowest_empty_state_shares": {"O": 0.4, "Si": 0.0, "Hf": 0.6, "Lu": 0.0, "Sc": 0.0}, "threshold_shift_V": -0.858, "largest_force_left_eV_per_angstrom": 0.109, "dopants": {"Lu": {"effective_coordination_number": 5.38, "oxygen_bond_angstrom": 2.211, "share_of_its_oxygens_on_Si": 0.56, "share_of_its_oxygens_on_Hf": 0.6}, "Sc": {"effective_coordination_number": 5.86, "oxygen_bond_angstrom": 2.134, "share_of_its_oxygens_on_Si": 0.08, "share_of_its_oxygens_on_Hf": 0.92}}, "Si_O_Si_bridges": 42, "oxygens_on_one_Si": 12, "O_O_bonds": 0}, "structure_from_the_learned_potentials": {"cell_angstrom": [10.5, 10.5, 30.0], "elements": "O O Si O Si Si Si O O O O Si O O O O O O O Si O Si O Si O Si Si O O Si O Si O O O O O Si O O Si O Si Si O O Si O O O O Si Si O O O Si O Si O O O O O O O O Si O Si Si O Hf O O Hf O Hf O O Hf O Hf O O O O O Hf Hf O O Hf O O O O Hf O O Hf O O O O O O O Hf Hf O O O O Hf O Hf O Hf Hf O O Hf Hf Hf O O Hf O O Hf O Hf O O O O Hf O Hf O O O O O O Lu O Lu Lu O Lu O O O O Lu O Lu O O O Sc Sc", "tags": "01110001101101101001010101101101101111000100010111111011000110001001110122111111122221211221121121211211112212212122222112221121222221112211212111111111111111111111", "positions_angstrom": [[1.367, 3.552, 9.491], [10.468, 3.912, 11.481], [6.854, 4.878, 10.055], [3.47, 5.89, 11.259], [2.68, 0.043, 7.696], [1.785, 3.06, 7.995], [7.221, 2.867, 6.38], [4.49, 10.228, 13.642], [9.179, 9.715, 11.387], [1.906, 1.447, 7.928], [6.633, 9.76, 12.06], [2.51, 7.13, 11.713], [5.672, 4.278, 9.083], [7.799, 6.549, 14.876], [3.66, 5.572, 15.084], [3.459, 10.0, 9.042], [2.946, 2.876, 14.396], [0.466, 3.497, 7.07], [2.461, 7.602, 9.022], [4.847, 5.676, 12.09], [6.526, 1.433, 5.979], [9.243, 5.892, 14.62], [8.234, 2.994, 7.732], [7.715, 10.237, 10.953], [9.153, 5.465, 7.002], [3.722, 6.994, 14.298], [7.374, 2.446, 12.112], [6.089, 9.77, 7.213], [7.897, 1.339, 11.061], [6.001, 0.082, 13.347], [8.081, 5.749, 9.321], [0.177, 10.248, 11.06], [1.621, 4.704, 13.244], [5.876, 3.805, 6.593], [1.765, 0.028, 15.222], [9.637, 5.801, 13.046], [2.481, 7.353, 13.312], [0.97, 2.789, 10.85], [10.291, 7.312, 8.315], [7.688, 7.738, 7.79], [4.943, 3.433, 7.904], [9.908, 9.9, 14.612], [8.811, 6.591, 8.123], [9.366, 3.856, 6.85], [3.839, 0.305, 6.548], [3.365, 8.414, 11.148], [5.399, 0.698, 6.945], [2.343, 2.701, 11.745], [0.995, 10.21, 12.479], [9.441, 4.327, 15.209], [0.282, 1.792, 14.283], [0.413, 5.276, 12.237], [8.186, 3.207, 14.991], [5.242, 8.067, 9.003], [5.004, 6.77, 13.278], [10.211, 0.174, 18.943], [3.756, 8.474, 9.574], [8.5, 3.417, 5.46], [6.584, 8.789, 8.38], [6.09, 5.874, 11.103], [1.014, 6.536, 11.371], [1.533, 9.385, 7.4], [3.312, 3.668, 7.693], [7.314, 9.8, 9.429], [6.114, 1.705, 12.892], [0.505, 9.265, 9.792], [5.182, 1.82, 8.135], [0.668, 0.23, 14.019], [8.267, 2.897, 13.389], [2.864, 3.607, 12.973], [1.046, 8.33, 8.578], [0.321, 1.328, 10.613], [8.508, 9.637, 23.005], [5.01, 0.572, 24.532], [10.032, 7.884, 19.49], [1.37, 9.032, 19.148], [1.661, 7.467, 20.547], [3.47, 6.238, 17.097], [2.129, 7.473, 17.969], [5.007, 4.935, 20.963], [10.176, 1.144, 20.693], [10.256, 5.505, 22.724], [1.504, 4.386, 23.009], [3.258, 0.249, 22.721], [3.257, 5.496, 22.714], [8.312, 1.973, 16.021], [10.258, 0.254, 22.713], [5.081, 10.125, 20.816], [1.54, 3.785, 18.687], [6.758, 6.972, 24.106], [1.506, 0.571, 24.534], [4.894, 4.576, 17.127], [5.248, 8.996, 18.989], [1.504, 3.013, 24.483], [1.308, 2.2, 20.143], [3.284, 2.616, 18.719], [5.003, 3.014, 24.487], [6.683, 0.623, 16.642], [3.256, 2.97, 22.527], [7.04, 8.082, 19.536], [6.824, 1.066, 20.651], [8.505, 5.824, 24.54], [5.181, 7.188, 17.673], [1.479, 10.222, 20.901], [1.497, 4.844, 20.933], [5.182, 2.151, 20.223], [10.257, 8.228, 22.526], [6.757, 8.226, 22.523], [6.634, 6.303, 20.538], [10.258, 6.975, 24.112], [5.007, 5.823, 24.528], [5.331, 9.702, 17.061], [10.258, 2.978, 22.526], [8.512, 5.707, 21.015], [3.258, 6.969, 24.102], [3.257, 8.222, 22.518], [10.259, 1.721, 24.107], [6.759, 0.253, 22.716], [6.758, 1.719, 24.111], [3.241, 1.185, 20.164], [8.482, 2.147, 20.444], [8.509, 0.571, 24.533], [1.507, 9.636, 23.005], [3.258, 1.719, 24.111], [10.415, 6.21, 20.583], [6.714, 5.101, 18.985], [8.507, 8.266, 24.479], [3.216, 6.274, 20.734], [5.007, 8.264, 24.476], [8.509, 3.013, 24.481], [5.007, 4.381, 23.008], [6.758, 5.501, 22.717], [8.508, 4.388, 23.011], [0.732, 2.491, 17.268], [0.284, 9.002, 17.34], [8.47, 7.441, 17.35], [1.51, 8.265, 24.478], [5.009, 9.635, 23.005], [6.844, 0.198, 18.811], [8.627, 9.14, 18.787], [1.51, 5.824, 24.535], [8.518, 10.047, 20.89], [6.752, 2.974, 22.53], [3.233, 5.223, 19.014], [3.703, 7.984, 15.546], [5.092, 1.623, 16.0], [8.529, 8.574, 15.376], [0.023, 5.298, 18.811], [10.346, 0.559, 16.647], [3.791, 10.165, 15.567], [6.894, 4.09, 15.376], [1.065, 3.459, 15.411], [10.298, 6.833, 15.387], [3.197, 10.097, 18.881], [4.43, 4.2, 12.782], [8.408, 10.024, 16.94], [6.79, 5.948, 17.029], [7.269, 3.714, 11.106], [4.837, 3.589, 15.279], [6.896, 10.203, 14.707], [4.735, 7.433, 20.268], [1.806, 4.878, 16.876], [0.115, 6.927, 17.389], [4.902, 3.907, 19.104]]}, "structure_after_r2SCAN": {"cell_angstrom": [10.5, 10.5, 30.0], "elements": "O O Si O Si Si Si O O O O Si O O O O O O O Si O Si O Si O Si Si O O Si O Si O O O O O Si O O Si O Si Si O O Si O O O O Si Si O O O Si O Si O O O O O O O O Si O Si Si O Hf O O Hf O Hf O O Hf O Hf O O O O O Hf Hf O O Hf O O O O Hf O O Hf O O O O O O O Hf Hf O O O O Hf O Hf O Hf Hf O O Hf Hf Hf O O Hf O O Hf O Hf O O O O Hf O Hf O O O O O O Lu O Lu Lu O Lu O O O O Lu O Lu O O O Sc Sc", "tags": "01110001101101101001010101101101101111000100010111111011000110001001110122111111122221211221121121211211112212212122222112221121222221112211212111111111111111111111", "positions_angstrom": [[1.367, 3.552, 9.491], [10.469, 3.885, 11.456], [6.858, 4.886, 10.048], [3.486, 5.916, 11.182], [2.68, 0.043, 7.696], [1.785, 3.06, 7.995], [7.221, 2.867, 6.38], [4.53, 10.237, 13.643], [9.189, 9.751, 11.39], [1.906, 1.447, 7.928], [6.631, 9.78, 12.024], [2.505, 7.128, 11.666], [5.672, 4.278, 9.083], [7.842, 6.534, 14.788], [3.703, 5.575, 14.999], [3.459, 10.0, 9.042], [3.013, 2.886, 14.327], [0.466, 3.497, 7.07], [2.461, 7.602, 9.022], [4.854, 5.707, 12.025], [6.526, 1.433, 5.979], [9.288, 5.886, 14.527], [8.234, 2.994, 7.732], [7.726, 10.254, 10.936], [9.153, 5.465, 7.002], [3.726, 7.008, 14.233], [7.394, 2.45, 12.082], [6.089, 9.77, 7.213], [7.882, 1.36, 11.0], [6.032, 0.103, 13.32], [8.081, 5.749, 9.321], [0.195, 10.25, 11.052], [1.665, 4.704, 13.16], [5.876, 3.805, 6.593], [1.791, 0.069, 15.202], [9.652, 5.798, 12.954], [2.46, 7.328, 13.268], [0.98, 2.769, 10.84], [10.291, 7.312, 8.315], [7.688, 7.738, 7.79], [4.943, 3.433, 7.904], [9.962, 9.944, 14.531], [8.811, 6.591, 8.123], [9.366, 3.856, 6.85], [3.839, 0.305, 6.548], [3.354, 8.432, 11.14], [5.399, 0.698, 6.945], [2.377, 2.681, 11.694], [1.06, 10.206, 12.436], [9.513, 4.329, 15.129], [0.359, 1.837, 14.155], [0.438, 5.259, 12.169], [8.279, 3.185, 14.929], [5.242, 8.067, 9.003], [4.996, 6.816, 13.199], [10.297, 0.161, 18.835], [3.756, 8.474, 9.574], [8.5, 3.417, 5.46], [6.584, 8.789, 8.38], [6.106, 5.915, 11.058], [1.024, 6.519, 11.296], [1.533, 9.385, 7.4], [3.312, 3.668, 7.693], [7.314, 9.8, 9.429], [6.132, 1.728, 12.876], [0.505, 9.265, 9.792], [5.182, 1.82, 8.135], [0.732, 0.269, 13.96], [8.336, 2.852, 13.336], [2.909, 3.606, 12.901], [1.046, 8.33, 8.578], [0.324, 1.321, 10.584], [8.608, 9.599, 22.889], [5.11, 0.534, 24.416], [10.128, 7.869, 19.411], [1.461, 9.003, 19.04], [1.766, 7.452, 20.444], [3.549, 6.232, 17.007], [2.215, 7.48, 17.867], [5.098, 4.913, 20.852], [10.27, 1.116, 20.589], [10.355, 5.467, 22.608], [1.603, 4.348, 22.893], [3.358, 0.211, 22.605], [3.356, 5.458, 22.598], [8.427, 1.964, 15.973], [10.358, 0.216, 22.597], [5.17, 10.097, 20.709], [1.62, 3.786, 18.602], [6.857, 6.934, 23.99], [1.605, 0.533, 24.418], [4.964, 4.563, 17.024], [5.353, 8.967, 18.889], [1.603, 2.975, 24.367], [1.388, 2.186, 20.035], [3.362, 2.619, 18.624], [5.102, 2.976, 24.371], [6.772, 0.611, 16.577], [3.355, 2.932, 22.411], [7.137, 8.055, 19.436], [6.923, 1.038, 20.55], [8.604, 5.786, 24.424], [5.269, 7.17, 17.569], [1.584, 10.209, 20.79], [1.6, 4.824, 20.823], [5.279, 2.123, 20.098], [10.356, 8.19, 22.41], [6.856, 8.188, 22.406], [6.728, 6.277, 20.427], [10.357, 6.937, 23.995], [5.106, 5.785, 24.412], [5.439, 9.676, 16.966], [10.358, 2.94, 22.41], [8.604, 5.686, 20.912], [3.357, 6.931, 23.986], [3.356, 8.184, 22.402], [10.358, 1.683, 23.991], [6.858, 0.215, 22.599], [6.857, 1.681, 23.995], [3.323, 1.169, 20.04], [8.578, 2.118, 20.326], [8.608, 0.533, 24.417], [1.606, 9.598, 22.888], [3.357, 1.681, 23.995], [10.508, 6.197, 20.486], [6.802, 5.089, 18.875], [8.606, 8.228, 24.363], [3.312, 6.251, 20.632], [5.106, 8.226, 24.36], [8.608, 2.975, 24.365], [5.106, 4.343, 22.892], [6.857, 5.463, 22.601], [8.607, 4.35, 22.895], [0.82, 2.502, 17.181], [0.314, 8.962, 17.255], [8.561, 7.405, 17.259], [1.609, 8.227, 24.361], [5.108, 9.597, 22.889], [6.944, 0.174, 18.714], [8.73, 9.101, 18.678], [1.609, 5.786, 24.419], [8.613, 10.027, 20.788], [6.852, 2.936, 22.414], [3.318, 5.216, 18.904], [3.723, 8.003, 15.475], [5.18, 1.623, 15.953], [8.608, 8.579, 15.271], [0.098, 5.29, 18.729], [10.401, 0.576, 16.587], [3.828, 10.193, 15.57], [6.979, 4.058, 15.307], [1.141, 3.488, 15.335], [10.348, 6.838, 15.268], [3.276, 10.109, 18.738], [4.462, 4.218, 12.692], [8.476, 9.994, 16.84], [6.878, 5.938, 16.922], [7.272, 3.742, 11.113], [4.917, 3.568, 15.185], [6.977, 10.227, 14.633], [4.825, 7.409, 20.154], [1.83, 4.934, 16.797], [0.212, 6.885, 17.274], [4.986, 3.893, 18.996]]}, "run_times": ["melt and quench of 2 cells with the learned potential PET-MAD, 64 runs (164 atoms): 2,024 to 5,140 s each on 4 vCPUs (AMD EPYC, Intel Xeon).", "r²SCAN relaxation, 128 runs (164 atoms): 130 to 1,020 s each on 16 vCPUs (AMD EPYC, Intel Xeon).", "HSE06 single point, 4 runs (164 atoms): 425 to 596 s each on 16 vCPUs (AMD EPYC)."]}